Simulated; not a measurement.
{"step": "Co(tmeda)(CH3)Cl* + H* → Co(tmeda)Cl* + CH4*", "abbreviations": {"tmeda": "tetramethylethylenediamine, C6H16N2"}, "face": "CoAl(110)", "about": "Part of a network of reactions for the thermal atomic layer deposition of CoAl on itself. The slab was cut from the crystal at rev-vdW-DF2's lattice (a = 2.839 Å), and is 6.2 Å thick, with its lowest 50% of atoms held and Al and Co outermost. It's the face that NiAl and RhAl have lowest in rev-vdW-DF2, and its surface energy is 5% above that of CoAl's own lowest, (210), at the middle of the film's range of chemical potentials. In rev-vdW-DF2's tests of this slab with Cl, CO and an adatom, a finer k-mesh than the energies' moved an energy of adsorption by up to 0.02 eV (0.8%), a wider cell (where the site was the same) by 0.006 eV (0.3%), and more held layers by 0.04 eV (1.9%), where the percentages are of those energies' mean size. The clean slab has no moment in rev-vdW-DF2, but r²SCAN+rVV10 has a magnetic state that is 41 meV an atom lower, which isn't used.", "method": "Plane-wave PAW DFT in our DFT code. rev-vdW-DF2 made the structures and vibrations, from starts that learned potentials proposed, and r²SCAN+rVV10, optB88-vdW and RPBE are single points on those structures. optB88-vdW is close kin to rev-vdW-DF2, so their agreement shows little, and RPBE has no dispersion, so it binds large fragments too weakly. A star marks what is adsorbed. Each fragment is alone in its cell on a clean face, where a film that grows is crowded and rough. Energies are electronic, with no zero-point energy unless they say so. The slab is Al56Co56, with its lowest 56 atoms held, in a cell of 1.60 nm² by 25 Å, with a dipole correction. Its k-mesh is 2×2 shifted for structures and 2×2 shifted for energies, which are extrapolated from a Gaussian smearing of 0.2 eV. Each energy had a search for lower electronic states. rev-vdW-DF2's also tested for a magnet, and the other methods have spin only where it found one. Wavenumbers are with the slab held still, so by the reduced mass the stretch of a bond to one of its atoms is too low, by up to about half where that atom is much the lighter. Reactants and products are each at their lowest found, and apart, from runs that aren't among those timed here. Atoms count as bonded within 1.22 times the sum of their covalent radii plus 0.1 Å, and hollows of different stacking aren't told apart.", "search": "The learned potential PET-MAD began 36 scans and 80 guesses with the bonds half made, and refined the lowest, which it also tried at 24 other places. Another learned potential climbed from 32 copies of the lowest tops. DFT tried 3 of the lowest paths, and a lower one may exist. Moves between sites and conformers are taken to be faster than the step. One calculator jumped between all these structures, which is the likely cause of any warning on its trajectory's energy.", "known_errors": ["Against 15 barriers of small molecules on Ru, Rh, Ir and NiAl, derived from measurements (three are those of functionals that match molecular beams, one of them RPBE), the mean absolute error was 0.41 eV (46% of the mean size) in rev-vdW-DF2, 0.50 (55%) in r²SCAN+rVV10, 0.35 (39%) in optB88-vdW and 0.16 (18%) in RPBE. On average rev-vdW-DF2 put the 7 from the gas 0.56 eV (77%) too low, the 5 splittings on the surface 0.29 eV (31%) too low and the 3 recombinations 0.28 eV (22%) too high. In rev-vdW-DF2, 29 differences between them of over 0.2 eV (0.87 on average) were 58% off, and 86% had the right sign. So rev-vdW-DF2 missed our pass mark (0.2 eV and 25%, with differences under 50% off and 85% right in sign). RPBE met it. Trends between faces are barely tested. No measured case had a halogen, a precursor or a large ligand, or was on Mo or a silicide.", "In all 26 whole reactions that were checked against tabulated enthalpies (of metal halides, carbonyls and RuO₄), all four methods put the way from the gaseous precursor to the film too far uphill, by a mean 1.6 to 1.9 eV a molecule (47% to 57% of the mean size). Their spread doesn't show this error, and how it's shared among the steps is unknown.", "A random 162 steps were searched again on PET-MAD alone, about three times as hard and from another seed. In rev-vdW-DF2 its top was over 0.1 eV lower (about 14% of a typical barrier) in 24, and that much higher in 11. Only 10 of the lower ones were converged saddles that lead to the products, and those were at most 0.5 eV lower.", "As a test of the program alone, VASP made r²SCAN+rVV10 single points on the same structures for 1099 steps of smaller fragments without spin. Its barriers differed from our DFT code's by a mean 0.004 eV (0.6% of their mean size), and by at most 0.03."], "outcome": "On the lowest proposed path DFT couldn't converge this step's saddle, so the barrier is only an estimate, which may be too high or too low. The top is no stationary point: DFT relaxed it with its reacting coordinates held where PET-MAD's path was highest, and with springs on any other bond within the adsorbate that was about to part. Its distances from the slab were held too, as a first relaxation slid away from that point or was otherwise unsound. ", "reaction_energy_eV": {"rev-vdW-DF2": -0.31, "optB88-vdW": -0.58, "signs": "agree"}, "in_rev-vdW-DF2": {"apart": {"Co(tmeda)(CH3)Cl*": "Co to 2 Al and 1 Co; C to 1 Al and 1 Co; H to 1 Co (×2); Cl to 1 Al and 2 Co", "H*": "H to 2 Co", "Co(tmeda)Cl*": "Co to 2 Al and 1 Co; Cl to 1 Co", "CH4*": "no bond to the slab"}, "at_the_top": {"bonds_to_the_slab_Å": {"Co1–Al(s)": [2.37, 2.48], "Co1–Co(s)": [2.41], "C2–Co(s)": [2.19, 2.29], "C2–Al(s)": [2.49], "H3–Co(s)": [1.59], "Cl30–Co(s)": [2.35, 2.39], "Cl30–Al(s)": [2.51], "H31–Co(s)": [1.61]}, "own_bonds_Å": {"C2–H3": 1.27, "Co1–N10": 2.21, "C6–N10": 1.48, "N10–C11": 1.48, "N10–C15": 1.48, "C15–C18": 1.52, "Co1–N21": 2.18, "C18–N21": 1.49, "N21–C22": 1.48, "N21–C26": 1.48, "Co1–Cl30": 2.37, "C2–H31": 1.18}, "bader_charge_e": -0.94, "bader_charges_e": {"Co1": -0.09, "C2": -0.31, "C6": 0.28, "N10": -0.94, "C11": 0.3, "C15": 0.31, "C18": 0.3, "N21": -0.94, "C22": 0.29, "C26": 0.29, "Cl30": -0.66}, "work_function_eV": {"clean": 5.01, "with_it": 3.4}, "d_band_centre_of_the_bonded_atoms_when_clean_eV": -0.72, "moment_of_the_cell_μB": 3.16, "largest_move_of_a_slab_atom_Å": 0.23}}, "notes": ["Whatever has over nine atoms other than H is in a wider cell than the rest. Each energy is taken against its own cell's clean slab.", "Past the top further bonds part, to give Co(tmeda)* + CH4* + Cl*, so the path doesn't end at the equation's products, and any backward rate follows only from detailed balance."], "doubts": ["Some of these results are doubtful; see the notes after them."], "notes_on_the_results": {"doubts": ["Co(tmeda)(CH3)Cl* has a moment, but r²SCAN+rVV10 would make the whole slab a magnet. So that method ran without spin, and its energy includes rev-vdW-DF2's change with spin, of -0.05 eV.", "Co(tmeda)Cl* has a moment, but r²SCAN+rVV10 would make the whole slab a magnet. So that method ran without spin, and its energy includes rev-vdW-DF2's change with spin, of -0.22 eV.", "The top has a moment, but r²SCAN+rVV10 would make the whole slab a magnet. So that method ran without spin, and its energy includes rev-vdW-DF2's change with spin, of -0.30 eV."]}, "run_times": ["a search for a fragment's poses with the learned potential PET-MAD (142 atoms): 1,582 s on 16 vCPUs (Intel Xeon).", "a search for a step's saddles with the learned potential PET-MAD (143 atoms): 6,769 s on 16 vCPUs (AMD EPYC).", "rev-vdW-DF2 search for a saddle and its ends in our DFT code, with the learned potential PET-MAD choosing the steps, 2 runs (143 atoms): 22,412 to 28,689 s each on 16 vCPUs (AMD EPYC).", "rev-vdW-DF2 relaxation of a slab in our DFT code (112 atoms): 90 s on 16 vCPUs (AMD EPYC).", "rev-vdW-DF2 single point on a slab in our DFT code, with a search for lower electronic states, 4 runs (112 to 143 atoms): 39 to 1,144 s each on 16 vCPUs (AMD EPYC, Intel Xeon).", "r²SCAN+rVV10 single point on a slab in our DFT code, with a search for lower electronic states, 2 runs (112 to 143 atoms): 229 to 331 s each on 16 vCPUs (AMD EPYC).", "optB88-vdW single point on a slab in our DFT code, with a search for lower electronic states, 2 runs (112 to 143 atoms): 59 to 2,891 s each on 16 vCPUs (AMD EPYC, Intel Xeon).", "RPBE single point on a slab in our DFT code, with a search for lower electronic states, 2 runs (112 to 143 atoms): 37 to 1,560 s each on 16 vCPUs (AMD EPYC).", "searches for saddles and their ends with a learned potential, and not DFT (143 atoms): 44 s on one shared H100.", "rev-vdW-DF2 relaxation of a held top in our DFT code, with the learned potential PET-MAD choosing the steps (143 atoms): 1,537 s on 16 vCPUs (Intel Xeon).", "rev-vdW-DF2 force constants of an adsorbate by finite differences in our DFT code, 6 runs (143 atoms): 1,187 to 5,253 s each on 16 vCPUs (AMD EPYC, Intel Xeon)."]}